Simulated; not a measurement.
{"material": "amorphous SiO₂/largely crystalline HfO₂ with an oxide layer of 50% Ge and 50% Ra", "family": "dipole layers between amorphous silica and largely crystalline hafnia", "design": {"dopant": "Ra", "codopant": "Ge", "share": 50}, "added_cations_1e14_per_cm2": {"Ge": 3.63, "Ra": 3.63}, "method": "Learned potentials made this structure. NEP89 quenched the two films, and PET-MAD relaxed them, and then, with every mass set to 25 u, melted the middle of the stack at 5000 K, held it at 3200 K for 4.5 ps, cooled it to 1400 K in 9 ps and then to 100 K, and relaxed it. r²SCAN at 500 eV (PAW, Γ point, dipole correction) then relaxed it for up to 12 steps, towards 0.12 eV/Å. Atoms tagged 0 stayed where the potentials put them, and those tagged 2 moved as one body. The undoped stacks' and crystalline oxides' values were calculated beforehand in the DFT code, with the same PAW files. A threshold shift is the vacuum step of a blank, which is the same stack with a layer of HfO₂, less this stack's.", "check_against_measurements": "This method missed its check: for six elements, differences between mean shifts were 0.32 V off, where 0.25 was allowed and predicting no change gives 0.44. That supports a large change's direction, and not its size. The other quantities are unchecked. No measured shift was compared for Ge. No measured shift was compared for Ra.", "limits": "There is no silicon channel, gate metal or fixed charge, and the layer was put at the interface by hand. The potentials have no explicit long-range electrostatics. PET-MAD's energies favour large dipoles more than r²SCAN's do, so it probably exaggerates differences between layers. The slab's free faces can set its gap. The melt's height is fixed by an assumed volume for each oxide, which the added thickness mostly repeats.", "note": "This is one small glass. Its step scatters from glass to glass by 0.6 to 1.2 V, depending on the layer, so only the mean of many is a prediction. A state's shares are as the DFT code divides it among the atoms, and another division would give other shares.", "zero_of_the_shifts": "The blank only adds HfO₂ to HfO₂, which should shift nothing, yet its vacuum step lies 0.26 ± 0.05 V from that of the stack with no layer, for an unknown cause. So the zero of these shifts is unsure by about that much, and those from the blank were mostly more negative than the measured ones.", "threshold_shift_of_all_cells_V": {"mean": -0.895, "standard_error": 0.082, "cells": 118, "mean_from_the_stack_with_no_layer": -0.644}, "r2SCAN": {"vacuum_step_hafnia_less_silica_eV": 0.439, "slab_gap_eV": 3.066, "highest_filled_state_shares": {"O": 0.95, "Si": 0.0, "Hf": 0.04, "Ge": 0.0, "Ra": 0.0}, "lowest_empty_state_shares": {"O": 0.67, "Si": 0.08, "Hf": 0.04, "Ge": 0.15, "Ra": 0.07}, "threshold_shift_V": -2.383, "largest_force_left_eV_per_angstrom": 0.102, "dopants": {"Ge": {"effective_coordination_number": 3.94, "oxygen_bond_angstrom": 1.756, "share_of_its_oxygens_on_Si": 0.43, "share_of_its_oxygens_on_Hf": 0.36}, "Ra": {"effective_coordination_number": 6.07, "oxygen_bond_angstrom": 2.8, "share_of_its_oxygens_on_Si": 0.25, "share_of_its_oxygens_on_Hf": 0.71}}, "Si_O_Si_bridges": 44, "oxygens_on_one_Si": 8, "O_O_bonds": 0}, "structure_from_the_learned_potentials": {"cell_angstrom": [10.5, 10.5, 30.0], "elements": "O O O O O Si Si O Si Si Si Si O O O O O O Si O O O Si O Si Si O Si Si O O O O O O Si O O O O Si O O O O Si Si Si O O O Si Si Si O O O O O O O Si O O O Si O O Si Si O O Hf Hf O Hf Hf O Hf O O O O O Hf O O O O Hf O O Hf Hf Hf Hf Hf O Hf O O Hf Hf O O O O O O O O Hf O O Hf O Hf O O O O O Hf O O Hf O O O O O Hf O O O O Hf O Hf O O O Hf O O Ge Ra Ge O Ra O O O O O Ge Ra O Ge O Ra O O O", "tags": "11100010101011010011110001001100010111001110101101010011110111000111000021212112221112111112212111112221211122222222222121111112212221112112122211111111111111111111", "positions_angstrom": [[7.434, 0.942, 9.732], [1.26, 7.936, 9.845], [10.095, 9.447, 13.246], [3.056, 2.138, 5.499], [9.836, 2.84, 7.792], [6.588, 8.017, 8.749], [9.619, 5.685, 12.411], [6.633, 6.939, 7.545], [2.791, 8.238, 9.499], [5.746, 5.693, 7.057], [6.009, 3.538, 12.593], [9.728, 3.36, 6.238], [9.053, 9.822, 10.821], [9.184, 5.537, 16.698], [7.892, 8.933, 8.594], [2.751, 0.375, 11.324], [4.562, 0.267, 6.667], [6.863, 2.815, 7.732], [6.59, 6.326, 11.605], [2.216, 3.035, 11.194], [6.652, 2.154, 12.033], [6.579, 7.188, 10.202], [1.737, 2.535, 6.333], [1.404, 1.349, 7.409], [3.181, 6.99, 6.912], [0.807, 6.411, 10.135], [0.522, 5.616, 8.741], [4.098, 9.515, 7.533], [8.751, 9.919, 12.402], [4.578, 9.582, 12.915], [2.936, 9.624, 8.685], [5.341, 8.984, 8.422], [10.031, 4.957, 6.363], [0.976, 1.455, 12.702], [1.696, 6.51, 6.511], [1.616, 1.536, 11.202], [3.694, 8.438, 10.826], [6.927, 6.335, 15.464], [3.284, 7.019, 8.547], [5.412, 4.876, 8.418], [4.038, 9.901, 11.408], [0.624, 1.44, 9.928], [8.032, 5.863, 12.199], [1.871, 3.975, 7.102], [4.502, 3.144, 13.074], [6.883, 3.196, 6.137], [3.627, 3.971, 14.184], [1.62, 4.337, 11.947], [3.531, 8.483, 6.41], [2.294, 4.493, 13.43], [0.426, 2.668, 5.377], [5.919, 8.702, 13.402], [5.512, 3.273, 8.532], [0.095, 1.511, 8.365], [10.108, 6.647, 11.192], [7.312, 9.296, 12.759], [1.952, 5.603, 10.988], [3.478, 2.98, 15.444], [6.562, 4.777, 6.008], [5.28, 0.153, 10.742], [8.726, 0.941, 13.137], [8.46, 10.245, 9.355], [9.449, 0.382, 8.267], [4.343, 6.039, 6.332], [8.344, 2.953, 5.53], [6.222, 1.445, 10.638], [5.413, 2.676, 9.995], [5.827, 7.225, 12.734], [0.892, 5.282, 7.203], [4.426, 1.811, 6.29], [4.299, 2.592, 7.713], [5.72, 2.302, 5.442], [7.348, 1.84, 24.193], [0.07, 3.002, 20.569], [2.095, 0.696, 24.612], [0.159, 7.963, 20.516], [3.848, 1.847, 24.192], [5.395, 4.342, 20.998], [0.519, 8.038, 17.181], [2.092, 5.95, 24.62], [0.345, 3.1, 22.614], [9.095, 8.39, 24.562], [1.897, 6.751, 20.871], [5.021, 0.757, 17.128], [5.379, 0.305, 19.264], [5.6, 0.696, 24.616], [7.32, 10.014, 18.887], [5.937, 3.814, 16.691], [2.371, 1.549, 17.383], [9.199, 0.384, 19.334], [8.876, 1.946, 20.394], [0.343, 5.625, 22.805], [3.843, 7.1, 24.19], [2.16, 10.404, 18.951], [9.096, 9.758, 23.083], [3.998, 3.11, 20.492], [7.268, 8.318, 20.42], [3.423, 3.938, 18.655], [1.924, 5.389, 19.325], [0.529, 6.784, 18.713], [9.093, 5.948, 24.623], [0.344, 1.843, 24.193], [5.597, 9.761, 23.087], [5.541, 2.362, 19.117], [5.595, 5.952, 24.619], [0.15, 9.321, 18.843], [0.531, 3.856, 18.652], [2.049, 9.357, 20.742], [7.348, 0.375, 22.795], [5.595, 3.138, 24.567], [9.096, 3.135, 24.575], [2.094, 9.764, 23.084], [2.092, 8.391, 24.556], [0.344, 8.351, 22.603], [7.346, 7.097, 24.192], [0.344, 0.378, 22.797], [9.095, 4.507, 23.1], [7.355, 3.098, 22.614], [5.591, 8.392, 24.562], [5.721, 9.82, 20.973], [3.846, 8.352, 22.604], [4.542, 5.241, 14.706], [4.298, 2.654, 17.364], [2.087, 4.0, 20.891], [7.086, 7.164, 18.09], [0.507, 2.376, 17.246], [9.14, 9.585, 20.95], [7.35, 8.347, 22.606], [3.844, 5.624, 22.807], [9.137, 8.316, 16.391], [3.849, 0.378, 22.8], [5.595, 4.512, 23.097], [2.097, 3.137, 24.567], [3.52, 1.145, 19.915], [1.238, 6.539, 16.002], [5.632, 7.228, 20.458], [0.343, 7.099, 24.189], [4.029, 9.265, 18.941], [3.717, 7.854, 20.5], [9.094, 0.691, 24.613], [0.679, 1.291, 19.364], [7.347, 5.624, 22.806], [2.092, 4.51, 23.096], [3.847, 3.1, 22.61], [2.086, 9.245, 17.094], [0.031, 5.365, 15.521], [4.61, 7.458, 16.878], [10.369, 0.669, 13.782], [0.363, 0.85, 15.395], [7.469, 0.42, 15.898], [5.879, 8.935, 14.971], [5.881, 4.843, 11.615], [10.479, 4.294, 12.126], [0.444, 3.703, 15.724], [9.238, 1.477, 17.548], [6.186, 4.772, 15.266], [7.421, 4.55, 19.436], [9.926, 5.989, 13.974], [8.091, 6.928, 16.713], [3.425, 6.592, 18.897], [3.028, 0.272, 15.054], [8.856, 7.125, 20.376], [9.422, 4.49, 20.98], [6.888, 3.824, 13.962]]}, "structure_after_r2SCAN": {"cell_angstrom": [10.5, 10.5, 30.0], "elements": "O O O O O Si Si O Si Si Si Si O O O O O O Si O O O Si O Si Si O Si Si O O O O O O Si O O O O Si O O O O Si Si Si O O O Si Si Si O O O O O O O Si O O O Si O O Si Si O O Hf Hf O Hf Hf O Hf O O O O O Hf O O O O Hf O O Hf Hf Hf Hf Hf O Hf O O Hf Hf O O O O O O O O Hf O O Hf O Hf O O O O O Hf O O Hf O O O O O Hf O O O O Hf O Hf O O O Hf O O Ge Ra Ge O Ra O O O O O Ge Ra O Ge O Ra O O O", "tags": "11100010101011010011110001001100010111001110101101010011110111000111000021212112221112111112212111112221211122222222222121111112212221112112122211111111111111111111", "positions_angstrom": [[7.455, 0.96, 9.79], [1.224, 7.953, 9.802], [10.024, 9.462, 13.247], [3.056, 2.138, 5.499], [9.836, 2.84, 7.792], [6.588, 8.017, 8.749], [9.489, 5.696, 12.336], [6.633, 6.939, 7.545], [2.765, 8.239, 9.498], [5.746, 5.693, 7.057], [5.845, 3.592, 12.599], [9.728, 3.36, 6.238], [9.042, 9.783, 10.815], [8.91, 5.704, 16.635], [7.892, 8.933, 8.594], [2.745, 0.442, 11.262], [4.562, 0.267, 6.667], [6.863, 2.815, 7.732], [6.458, 6.334, 11.582], [2.126, 3.083, 11.162], [6.521, 2.197, 12.069], [6.495, 7.197, 10.176], [1.737, 2.535, 6.333], [1.404, 1.349, 7.409], [3.181, 6.99, 6.912], [0.743, 6.444, 10.131], [0.522, 5.616, 8.741], [4.098, 9.515, 7.533], [8.69, 9.908, 12.394], [4.524, 9.653, 12.888], [2.936, 9.624, 8.685], [5.341, 8.984, 8.422], [10.031, 4.957, 6.363], [0.926, 1.432, 12.674], [1.696, 6.51, 6.511], [1.577, 1.568, 11.2], [3.636, 8.469, 10.831], [6.656, 6.467, 15.423], [3.284, 7.019, 8.547], [5.412, 4.876, 8.418], [4.005, 9.946, 11.384], [0.594, 1.456, 9.916], [7.914, 5.835, 12.074], [1.871, 3.975, 7.102], [4.338, 3.189, 13.057], [6.883, 3.196, 6.137], [3.454, 4.022, 14.166], [1.496, 4.366, 11.921], [3.531, 8.483, 6.41], [2.111, 4.516, 13.411], [0.426, 2.668, 5.377], [5.844, 8.74, 13.383], [5.512, 3.273, 8.532], [0.095, 1.511, 8.365], [9.998, 6.678, 11.124], [7.239, 9.299, 12.709], [1.872, 5.656, 11.003], [3.274, 3.039, 15.411], [6.562, 4.777, 6.008], [5.259, 0.158, 10.686], [8.654, 0.956, 13.046], [8.458, 10.246, 9.371], [9.449, 0.382, 8.267], [4.343, 6.039, 6.332], [8.344, 2.953, 5.53], [6.205, 1.454, 10.666], [5.418, 2.674, 9.978], [5.728, 7.267, 12.697], [0.892, 5.282, 7.203], [4.426, 1.811, 6.29], [4.299, 2.592, 7.713], [5.72, 2.302, 5.442], [7.089, 1.954, 24.126], [-0.185, 3.158, 20.504], [1.836, 0.81, 24.545], [-0.068, 8.092, 20.45], [3.588, 1.96, 24.126], [5.088, 4.468, 20.945], [0.247, 8.189, 17.116], [1.833, 6.064, 24.553], [0.086, 3.214, 22.547], [8.836, 8.503, 24.495], [1.664, 6.877, 20.813], [4.835, 0.866, 17.063], [5.151, 0.413, 19.184], [5.341, 0.81, 24.549], [7.103, 10.171, 18.81], [5.71, 3.927, 16.667], [2.169, 1.629, 17.338], [8.973, 0.527, 19.282], [8.626, 2.113, 20.285], [0.084, 5.739, 22.739], [3.584, 7.214, 24.123], [1.929, 10.514, 18.888], [8.837, 9.871, 23.017], [3.734, 3.21, 20.444], [7.036, 8.45, 20.332], [3.149, 4.023, 18.59], [1.704, 5.52, 19.275], [0.342, 6.938, 18.633], [8.834, 6.062, 24.556], [0.086, 1.956, 24.126], [5.338, 9.875, 23.02], [5.287, 2.472, 19.093], [5.336, 6.066, 24.553], [-0.095, 9.453, 18.76], [0.307, 3.987, 18.585], [1.796, 9.475, 20.672], [7.089, 0.488, 22.728], [5.336, 3.252, 24.5], [8.837, 3.248, 24.509], [1.835, 9.877, 23.017], [1.833, 8.505, 24.489], [0.085, 8.465, 22.536], [7.087, 7.211, 24.125], [0.085, 0.492, 22.731], [8.836, 4.621, 23.034], [7.096, 3.211, 22.547], [5.332, 8.506, 24.495], [5.475, 9.938, 20.898], [3.587, 8.466, 22.537], [4.33, 5.32, 14.653], [4.088, 2.755, 17.347], [1.839, 4.137, 20.842], [6.806, 7.354, 18.037], [0.319, 2.488, 17.223], [8.905, 9.721, 20.882], [7.091, 8.46, 22.539], [3.585, 5.738, 22.74], [8.86, 8.464, 16.297], [3.59, 0.492, 22.733], [5.336, 4.626, 23.031], [1.838, 3.251, 24.501], [3.285, 1.236, 19.846], [0.985, 6.679, 15.936], [5.423, 7.347, 20.446], [0.084, 7.213, 24.123], [3.798, 9.368, 18.865], [3.519, 7.968, 20.429], [8.835, 0.805, 24.547], [0.462, 1.42, 19.323], [7.088, 5.738, 22.739], [1.833, 4.624, 23.03], [3.588, 3.214, 22.544], [1.854, 9.318, 17.014], [-0.219, 5.486, 15.506], [4.215, 7.571, 16.747], [10.271, 0.701, 13.755], [0.23, 0.929, 15.357], [7.321, 0.479, 15.911], [5.768, 8.982, 14.939], [5.71, 4.874, 11.58], [10.353, 4.318, 12.016], [0.18, 3.824, 15.693], [9.08, 1.559, 17.468], [5.97, 4.886, 15.254], [7.11, 4.76, 19.451], [9.762, 6.022, 13.883], [7.803, 7.093, 16.666], [3.257, 6.662, 18.869], [2.953, 0.325, 15.073], [8.63, 7.271, 20.285], [9.195, 4.639, 20.917], [6.701, 3.957, 13.947]]}, "run_times": ["melt and quench of 2 cells with the learned potential PET-MAD, 64 runs (164 atoms): 2,034 to 4,594 s each on 4 vCPUs (AMD EPYC, Intel Xeon).", "r²SCAN relaxation, 128 runs (164 atoms): 271 to 3,019 s each on 16 vCPUs (AMD EPYC, Intel Xeon).", "HSE06 single point, 4 runs (164 atoms): 438 to 837 s each on 16 vCPUs (AMD EPYC, Intel Xeon)."]}